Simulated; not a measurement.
{"formula": "TaBe3", "space_group": "R-3m", "property": "electric field gradients and quadrupole couplings", "method": {"name": "r²SCAN", "program": "dft", "known_error": "In our tests on 74 crystals, 83 quadrupole couplings of various elements lay typically 10% from the measured ones, and within 25% four times in five, though small ones can be far off."}, "notes": ["The gradients are for atoms at rest. Vzz is the tensor's principal value of largest size. A coupling is the size of eQVzz/h, for the isotope's tabulated quadrupole moment Q (Stone, IAEA, INDC(NDS)-0833, 2021). A site's number counts its element's sites in the structure's order.", "Spin–orbit coupling is left out, which can move the gradients at and beside Ta. In our tests it moved some heavy elements' by next to nothing, and Bi's in Bi₂Se₃ by over half."], "caution": "Some of these results are doubtful; see the notes after them.", "structure": {"cell": {"a": 4.546, "c": 20.87}, "sites": [["Ta", "3a", 0, 0, 0], ["Ta", "6c", 0, 0, 0.1401], ["Be", "3b", 0, 0, 0.5], ["Be", "6c", 0, 0, 0.3345], ["Be", "18h", 0.1635, 0.8365, 0.2521]], "relaxed_in": "r²SCAN", "starting_structure": "a calculated one from the Materials Project"}, "values": {"sites": {"Ta1": {"Vzz_1e21_V_per_m2": -11.0, "asymmetry": 0.0, "isotope": "181Ta", "quadrupole_coupling_size_MHz": 846, "highest_NQR_line_MHz": 181}, "Ta2": {"Vzz_1e21_V_per_m2": 8.42, "asymmetry": 0.0, "isotope": "181Ta", "quadrupole_coupling_size_MHz": 645, "highest_NQR_line_MHz": 138}, "Be1": {"Vzz_1e21_V_per_m2": 0.3, "asymmetry": 0.0, "Vzz_axis": "along c", "isotope": "9Be", "quadrupole_coupling_size_MHz": 0.388, "highest_NQR_line_MHz": 0.194}, "Be2": {"Vzz_1e21_V_per_m2": -0.1, "asymmetry": 0.0, "Vzz_axis": "along c", "isotope": "9Be", "quadrupole_coupling_size_MHz": 0.129, "highest_NQR_line_MHz": 0.064}, "Be3": {"Vzz_1e21_V_per_m2": 0.18, "asymmetry": 0.54, "Vzz_axis": "at 71° to its shortest bond (to Be)", "isotope": "9Be", "quadrupole_coupling_size_MHz": 0.229, "highest_NQR_line_MHz": 0.12}}}, "ground_state": {"method": "r²SCAN", "program": "dft", "energy_above_hull_meV_per_atom": 0, "magnetic_order": "none"}, "notes_on_the_results": {"notes": ["At Ta1 and Ta2, a coarser mesh of k-points may change the gradient by up to a quarter, or by 0.04 × 10²¹ V/m² where it is small."]}, "run_times": {"this_property": ["r²SCAN single point with electric field gradients (12 atoms, 1,568 k-points): 5 s on 16 vCPUs (AMD EPYC).", "r²SCAN single point with electric field gradients (12 atoms, 864 k-points): 9 s on 4 vCPUs (AMD EPYC).", "Together these used 1.9 vCPU-minutes."]}}